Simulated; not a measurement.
{"formula": "NaBa3RuO6", "space_group": "R-3c", "property": "band gap", "method": {"name": "HSE06, without phonons or spin–orbit coupling", "program": "dft", "known_error": "In our one test on a magnet of a 4d or 5d metal HSE06's gap was about 2 eV wider than the measured one, and in 44 magnetic insulators of 3d metals it missed by 0.7 eV on average."}, "notes": ["HSE06's band edges were sought on its k-mesh, at points where the ground state's bands lie at or near their edges, and where its own levels pointed to a narrower gap. So a place that symmetry doesn't fix is usually taken from those bands, and is only rough.", "Excitations within a partly filled d shell can absorb light far below this gap.", "Coordinates of k are in the reciprocal axes of the conventional cell.", "The remaining notes are on the crystal's structure and ground state.", "r²SCAN can choose the wrong magnetic order, or give one to a crystal that really has none."], "caution": "The crystal's structure or ground state is in some doubt; see the notes after the results.", "structure": {"cell": {"a": 10.145, "c": 11.867}, "sites": [["Na", "6a", 0, 0, 0.25], ["Ba", "18e", 0.3565, 0, 0.25], ["Ru", "6b", 0, 0, 0], ["O", "36f", 0.0173, 0.1664, 0.4017]], "relaxed_in": "r²SCAN", "starting_structure": "a measured one from the Crystallography Open Database"}, "values": {"band_gap_eV": 2.93, "gap_type": "indirect, but nearly direct", "valence_top_at": "near k = (0.1, 0.74, 0.06)", "conduction_bottom_at": "Γ", "least_direct_gap_eV": 2.95, "least_direct_gap_at": "zone-boundary point k = (0.5, 0, 0.5)"}, "ground_state": {"method": "r²SCAN", "program": "dft", "energy_above_hull_meV_per_atom": 0, "band_gap_eV": 1.65, "magnetic_order": "antiferromagnetic"}, "notes_on_the_results": {"notes": ["The remaining notes are on the crystal's structure and ground state.", "The ground state leaves out spin–orbit coupling, which is strong on Ru, and can change or remove the moments, and with them the order and any gap."]}, "run_times": {"this_property": ["HSE06 single point with band energies (22 atoms, 3×3×3 k-mesh, bands at 5 k-points, spin-polarised): 67 s on 16 vCPUs (AMD EPYC)."]}}